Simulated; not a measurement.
{"formula": "PdSbS", "space_group": "Pca2_1", "property": "band gap", "method": {"name": "HSE06, without phonons or spin–orbit coupling", "program": "dft", "known_error": "In our tests HSE06 closed several narrow gaps, of up to 0.3 eV, and an optical one of 0.75 eV. A zero can also be false where the real crystal has a lower symmetry."}, "notes": ["The calculation keeps the crystal's symmetry, so it could miss a gap that needs orbitals or charges to order, or atoms to pair."], "values": {"band_gap_eV": 0.0, "band_gap_with_spin_orbit_eV": null}, "structure": {"cell": {"a": 6.234, "b": 6.195, "c": 6.315}, "sites": [["Pd", "4a", 0.0062, 0.2372, 0], ["Sb", "4a", 0.1146, 0.6359, 0.117], ["S", "4a", 0.1165, 0.1329, 0.3912]], "relaxed_in": "r²SCAN", "starting_structure": "a calculated one from the Alexandria database"}, "ground_state": {"method": "r²SCAN", "program": "dft", "energy_above_hull_meV_per_atom": 29, "band_gap_eV": 0.0, "band_gap_with_spin_orbit_eV": 0.0, "magnetic_order": "none"}, "notes_on_the_results": {"notes": ["HSE06 with spin–orbit coupling wasn't run, since so plain a metal would have no gap with it either.", "The remaining notes are on the crystal's structure and ground state.", "The crystal lies 29 meV per atom above another structure of this formula, one from the Materials Project in space group P2_13."]}, "run_times": {"this_property": ["HSE06 single point with band energies (12 atoms, 54 k-points, bands at 8 k-points): 20 s on 16 vCPUs (AMD EPYC).", "HSE06 single point (12 atoms, 54 k-points): 15 s on 16 vCPUs (AMD EPYC).", "Together these used 9.3 vCPU-minutes."]}}